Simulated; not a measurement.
{"formula": "V(SO4)F3", "space_group": "Pbcn", "property": "refractive index and optical absorption", "method": {"name": "r²SCAN+rVV10 by independent particles, moved to HSE06's gap, without excitons, local fields, phonons or spin–orbit coupling", "program": "dft", "known_error": "In our tests on 54 crystals with direct gaps over 1.2 eV, it missed the refractive index measured below the gap by 3% on average, while Abbe numbers were about a quarter too high, and absorption near the edge was often only half the measured."}, "notes": ["Local fields would lower the index and the absorption most for light polarised perpendicular to its chains.", "The onsets share the error of HSE06's gap. We have no test on such crystals, and in our tests on other compounds of early transition metals HSE06 was usually wider than the measured gap, mostly an edge of absorption, by 0.4 to 1.0 eV."], "caution": "The crystal's structure or ground state is in some doubt; see the notes after the results.", "structure": {"cell": {"a": 10.364, "b": 7.034, "c": 7.043}, "sites": [["V", "4a", 0, 0, 0], ["S", "4c", 0, 0.3672, 0.25], ["O", "8d", 0.059, 0.2211, 0.1049], ["O", "8d", 0.1037, 0.4661, 0.3372], ["F", "4c", 0, 0.8909, 0.25], ["F", "8d", 0.1572, 0.0737, 0.4654]], "relaxed_in": "r²SCAN+rVV10", "starting_structure": "a calculated one from the Alexandria database"}, "values": {"refractive_index_at_long_wavelengths": 1.98, "electronic_permittivity": 3.91, "refractive_index_at_589_nm": 2.34, "refractive_index_at_589_nm_by_polarisation": {"along a": 1.92, "along b": 2.88, "along c": 2.11}, "birefringence_at_long_wavelengths": 0.374, "birefringence_at_589_nm": 0.961, "abbe_number": null, "onset_of_direct_absorption_at_1_per_μm_eV": 2.05, "onset_above_band_gap_eV": 0.08, "onset_of_direct_absorption_at_10_per_μm_eV": 2.28, "direct_absorption_at_589_nm_per_μm": 1.2, "efficiency_of_an_ideal_solar_cell_0.5_μm_thick_by_direct_absorption_percent": 19.1}, "ground_state": {"method": "r²SCAN+rVV10", "program": "dft", "energy_above_hull_meV_per_atom": 106, "magnetic_order": "none"}, "notes_on_the_results": {"notes": ["Every transition is moved up by 0.92 eV, which makes the least direct gap 2.02 eV, as in HSE06. The band gap in HSE06 is 1.97 eV, and without phonons nothing is absorbed between the two.", "The transition across r²SCAN+rVV10's least direct gap, at Γ, is weak: its Kane energy 2|p|²/m is 0.01 eV, as a mean over polarisations (0.01 along a, 0.00 along b and 0.03 along c). Several states lie at each end, and the Kane energy is summed over those at one end. No transition at that point up to 3.0 eV higher has a mean Kane energy of 1 eV.", "Some polarisation reaches 1 per μm at 2.02 eV, and at 2.29 eV all of them do, a spread of 0.27 eV. By axis, it is first reached at 2.05 eV along a, 2.22 eV along b and 2.02 eV along c. In between, the strongest absorption falls back to 1.2 per μm, at 2.21 eV.", "Up to 9 eV, the mean ε₂, smoothed by 0.1 eV, has 7 peaks, of which the lowest in energy and the most prominent are 2.4 at 2.4 eV, 5.1 at 2.9 eV, 3.8 at 5.4 eV and 1.8 at 7.0 eV.", "Light of 589 nm lies above the direct gap, so the index there is the real part of a complex one, which we haven't tested and which can change fast with the wavelength. The mean index doesn't rise from 656 nm to 486, where it is 2.21 and 2.21, so it has no Abbe number.", "Sunlight (AM1.5G) offers 15.3 mA/cm² above the band gap of 1.97 eV, of which a film 500 nm thick on a mirror, with no reflection at its front, absorbs 12.5. With only the radiative loss of a perfect absorber with that gap, a film's efficiency would be 19.1%.", "The remaining notes are on the crystal's structure and ground state.", "At its size, the gap in r²SCAN+rVV10 is typically 20 to 40% too narrow, by our tests, and can be under half the real one."]}, "run_times": {"this_property": ["HSE06 single point (36 atoms, 32 k-points): 30 s on 32 vCPUs (AMD EPYC).", "r²SCAN+rVV10 single point with independent-particle optics (36 atoms, 36 k-points, 18-point k-mesh for the optics, 257 bands, k·p interpolation between the k-points): 41 s on 16 vCPUs (AMD EPYC).", "r²SCAN+rVV10 single point with independent-particle optics (36 atoms, 36 k-points, 1 k-point for the optics, 67 empty bands): 27 s on 16 vCPUs (AMD EPYC).", "Together these used 34 vCPU-minutes."]}}